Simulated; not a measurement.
{"series": "Selective deposition: each precursor, with no inhibitor, on two surfaces. The first is bare Ru(0001), and the second is 4H-SiC(0001), with one H on each top Si atom", "what_changes": "the precursor", "about": "These values are gathered from the members' own records, and the series may have further members that aren't given here. A pair of members is compared in the methods that have both. The methods disagree on it if two put it in opposite orders, each by more than any stated margin, and it's otherwise too close to tell if one is within that margin. Signs are counted likewise. A percentage is null where the mean size is within the margin. Agreement between methods doesn't show that they're right.", "quantities": [{"quantity": "log₁₀ of the precursor's uptake on the first surface over that on the second, at 250 °C", "methods_and_checks": ["Plane-wave PAW DFT, on periodic slabs. Learned potentials quenched any glass and proposed the poses and paths, and r²SCAN+rVV10 refined the lowest, so it gives the structures, bond lengths and charges. The other functionals' energies are single points on those structures, with hybrids only where the slab has a gap. A lower pose or path may exist, and only a few sorts of first reaction were searched. Rates are by transition-state theory, with the precursor at 10 Pa, and some vibrations only estimated. They can't exceed the collisions, so methods that reach that limit agree whatever their barriers. The precursor's uptake is how often an empty site gains it for at least a second. Where the bound molecule stays that long, every collision is assumed to count, less any that a calculated saddle before that state turns back. Otherwise it's the collisions times the chance of its likeliest reaction that leaves its central atom there. It has a range where a product can fall back or carry that atom off, or where the whole molecule, if it ignored its neighbours, would fill most sites but leaves within a second, as the further step that uses that state up takes a second or no time. Where r²SCAN+rVV10 has a by-product leave within that second, its calculated exit is the further step, and gives no range. A method that gives a member such a range has no value for it, so the tallies leave it out, and can overstate the agreement. An H that splits off on a metal is assumed not to return. rev-vdW-DF2 and optB88-vdW are close kin, so their agreement shows little. A star marks what is bound to the surface, and ·H a molecule or ligand that has taken up a hydrogen. This method's transition states missed our check against measurements: r²SCAN+rVV10 put 18 of 19, mostly of small molecules on silicon and metals, lower against the gas than experiments do, and was off by 0.38 eV on average (76% of their mean size, or 3.7 decades in a rate at 250 °C), and rev-vdW-DF2 by 0.30 eV (59%). A second check judged r²SCAN+rVV10's mean errors by pass marks that we fixed beforehand. Its measurements are mostly of small molecules, and its desorptions mostly of weakly bound ones, near 200 K. The 55 free-energy barriers to desorption from metals were 22% off, mostly too high, which passes, but is no better than guessing one value for all (rev-vdW-DF2 was 30% off, mostly too low, and misses). Without Au and Ag r²SCAN+rVV10's error is 32%, which would miss. The 31 on bare oxides and graphite were 18% off, which passes (rev-vdW-DF2 was 29% off, and misses). The 20 prefactors of desorption were 1.5 decades off, mostly too high, which only just passes, but is no better than guessing one value for all. The 16 free-energy barriers to a first reaction on metals were 26% off, mostly too low, which misses (rev-vdW-DF2 was 26% off, mostly too low, and misses). The 14 free-energy barriers to a layer's decomposition on metals were 51% off, mostly too high, which misses, and is no better than guessing one value for all (rev-vdW-DF2 was 50% off, and misses). The worst was four times too high, in a perfect layer that left its fragments no free site, and 3 more layers gave no value. The 10 chances that a precursor reacts at a collision were 4.2 decades off, too high in 8, which misses, and is no better than guessing one value for all (rev-vdW-DF2 was 4.0 decades off, too high in 8, and misses). About half of those references are our estimates from the dose that saturates a face, whereas the calculation is for its best site. The 12 chances that H₂ or CH₄ reacts at a collision with a metal were 1.6 decades off, too high in 12, which passes (rev-vdW-DF2 was 1.0 decades off, too high in 10, and passes). The 43 full layers' densities were 27% off, which misses. On metals the outcome was right for 42 of 43 molecules that react on heating, and 18 of 27 that leave whole, which misses. Another 5 of its slowest cases hadn't ended. No rate was checked for a precursor of Mo, Ru or Hf, on a native oxide, or for any precursor on a layer. Such calculations failed our test of whether they predict a measured selectivity. A kinetic rule, which we fixed beforehand, turned their energies into a call of growth on one surface, on the other, or with no selectivity. It was right for 22 of 50 published cases (44%), where always saying “no selectivity” is right for 25. Of the 25 selective cases it got 6 and had 3 backwards, and it called 9 of the other 25 selective. Where all the functionals agreed it was right for 19 of 38. On 24 further cases it got 11, as does that same guess. This tests the slabs, the energies and that rule together, and says nothing of any one energy's accuracy. The simpler comparisons of rates that are given here weren't tested themselves, and neither they nor the methods' agreement should be read as a forecast of whether or where a film grows. Each surface is one small, ideal patch, which is taken to stay as it is. A rate is that of the most reactive site that was found, however scarce, so a face with few such sites can seem as reactive as one with many. Steps, grain boundaries, dirt, later reactions, the precursor's decomposition in the gas and the growth of nuclei are left out, so a ratio of first steps' rates isn't a film's selectivity."], "members": [{"member": "Ru(EtCp)₂ [bis(ethylcyclopentadienyl)ruthenium]", "note": "By r²SCAN+rVV10, on Ru(0001) the precursor binds by 3.2 eV and stays, and is assumed to be taken up at every collision, which is an upper limit, as any barrier on its way in is left out. On Ru(0001) its bound state already has a bond far longer than in the gas, and so is partly reacted. On H-terminated SiC the precursor is taken up by reacting (Si–H* + Ru(EtCp)₂ → Si–Ru(EtCp)* + EtCpH), at under 10^-10 s⁻¹. On H-terminated SiC part of that reaction's way has no calculated top, so the rate may be too high. On H-terminated SiC that reaction may have an easier way than the one that is given, so the rate may be too low. Its calculated uptake is at least tenfold faster on Ru(0001) by all 3 methods. Its binding on Ru(0001) has these doubts. The bound molecule comes within 2.3 Å of its periodic image, so its energy includes that contact. The bound molecule has a bond far longer than in the gas (Ru–C, by 114%), so it's only loosely called whole. Its binding, and the barriers that count from it, are those of a molecule that has already opened or partly come apart. Its binding on H-terminated SiC has these doubts. The bound molecule comes within 2.7 Å of its periodic image, so its energy includes that contact. Its reaction on H-terminated SiC has these doubts. Another proposed path, which might be lower, came to nothing in DFT. One of its bonds parts where no saddle was located, so its saddle is that of another stage. Its saddle is very loose, or another motion's.", "r²SCAN+rVV10": 31.9, "rev-vdW-DF2": 31.0, "optB88-vdW": 27.9}, {"member": "Ru(PhEt)(Et-chd) [(1-ethyl-1,4-cyclohexadiene)(ethylbenzene)ruthenium]", "note": "By r²SCAN+rVV10, on Ru(0001) the precursor binds by 3.4 eV and stays, and is assumed to be taken up at every collision, which is an upper limit, as any barrier on its way in is left out. On Ru(0001) its bound state already has a bond far longer than in the gas, and so is partly reacted. On H-terminated SiC the precursor is taken up by reacting (Ru(PhEt)(Et-chd) → Ru(PhEt)* + Et-chd), at under 10^-10 s⁻¹. On H-terminated SiC that reaction may have an easier way than the one that is given, so the rate may be too low. Its calculated uptake is at least tenfold faster on Ru(0001) by all 3 methods. Its binding on Ru(0001) has these doubts. The bound molecule comes within 2.3 Å of its periodic image, so its energy includes that contact. The bound molecule has a bond far longer than in the gas (Ru–C, by 91%), so it's only loosely called whole. Its binding, and the barriers that count from it, are those of a molecule that has already opened or partly come apart. Its binding on H-terminated SiC has these doubts. The bound molecule comes within 2.8 Å of its periodic image, so its energy includes that contact. Its reaction on H-terminated SiC has these doubts. Another proposed path, which might be lower, came to nothing in DFT. Its saddle is very loose, or another motion's. On its path the molecule comes near its periodic image, so the values include that contact. ", "r²SCAN+rVV10": 15.0, "rev-vdW-DF2": 15.4, "optB88-vdW": 11.9}, {"member": "Ru(dmbd)(CO)₃ [tricarbonyl(2,3-dimethylbutadiene)ruthenium]", "note": "By r²SCAN+rVV10, on Ru(0001) the precursor binds by 4.1 eV and stays, and is assumed to be taken up at every collision, which is an upper limit, as any barrier on its way in is left out. On H-terminated SiC the precursor is taken up by reacting (Ru(dmbd)(CO)₃ → Ru(dmbd)(CO)₂* + CO), at under 10^-10 s⁻¹. Its calculated uptake is at least tenfold faster on Ru(0001) by all 3 methods. Its binding on H-terminated SiC has these doubts. D3's coefficients for Ru switch near these structures, by a step of about 0.09 eV for each such atom, so HSE06-D3(BJ)'s values are less sure.", "r²SCAN+rVV10": 17.5, "rev-vdW-DF2": 17.5, "optB88-vdW": 14.6}, {"member": "Ru(tmm)(CO)₃ [tricarbonyl(trimethylenemethane)ruthenium]", "note": "By r²SCAN+rVV10, on Ru(0001) the precursor binds by 4.2 eV and stays, and is assumed to be taken up at every collision, which is an upper limit, as any barrier on its way in is left out. On Ru(0001) its bound state already has a bond far longer than in the gas, and so is partly reacted. On H-terminated SiC the precursor is taken up by reacting (Ru(tmm)(CO)₃ → Ru(tmm)(CO)₂* + CO), at under 10^-10 s⁻¹. Its calculated uptake is at least tenfold faster on Ru(0001) by all 3 methods. Its binding on Ru(0001) has these doubts. The bound molecule has a bond far longer than in the gas (Ru–C, by 61%), so it's only loosely called whole. Its binding, and the barriers that count from it, are those of a molecule that has already opened or partly come apart.", "r²SCAN+rVV10": 19.1, "rev-vdW-DF2": 18.9, "optB88-vdW": 16.4}, {"member": "RuO₄ [ruthenium tetroxide]", "note": "By r²SCAN+rVV10, on Ru(0001) the precursor binds by 4.8 eV and stays, and is assumed to be taken up at every collision, which is an upper limit, as any barrier on its way in is left out. On H-terminated SiC the precursor is taken up by reacting (RuO₄ → RuO₃(H)* + O(H)*, with what it took from the face in brackets), at about 10^-1 s⁻¹. On H-terminated SiC the uptake is that into a deep minimum on that path, from which the rest of the reaction can be far slower. Its calculated uptake is at least tenfold faster on Ru(0001) by all 3 methods. Its binding on Ru(0001) has these doubts. The search for poses also met a reacted state (RuO₄ → RuO₂* + O* + O*) at about -6.7 eV in r²SCAN+rVV10, below the bound molecule and every product on the surface that is given. No path to it is given, so the molecule may be held more firmly than these values and rates suggest. One of its paths starts from a minimum at about -5.3 eV in r²SCAN+rVV10, which lies below the bound molecule but wasn't counted as whole. A molecule that settles there is held more firmly, and may face higher barriers, than is given. Its reaction on H-terminated SiC has these doubts. Its path goes by a minimum 2.7 eV below the bound molecule in r²SCAN+rVV10, and then climbs 1.8 eV. The molecule is on the face by then, so this rate is that of its uptake, and the whole equation may be far slower. ", "r²SCAN+rVV10": 5.4, "rev-vdW-DF2": 5.4, "optB88-vdW": 4.8}]}, {"quantity": "the precursor's binding energy on the first clean surface less that on the second, in eV, which is negative where the first binds it more strongly", "methods_and_checks": ["Plane-wave PAW DFT, on periodic slabs. Learned potentials quenched any glass and proposed the poses and paths, and r²SCAN+rVV10 refined the lowest, so it gives the structures, bond lengths and charges. The other functionals' energies are single points on those structures, with hybrids only where the slab has a gap. A lower pose or path may exist, and only a few sorts of first reaction were searched. This method's transition states missed our check against measurements: r²SCAN+rVV10 put 18 of 19, mostly of small molecules on silicon and metals, lower against the gas than experiments do, and was off by 0.38 eV on average (76% of their mean size, or 3.7 decades in a rate at 250 °C), and rev-vdW-DF2 by 0.30 eV (59%). A second check judged r²SCAN+rVV10's mean errors by pass marks that we fixed beforehand. Its measurements are mostly of small molecules, and its desorptions mostly of weakly bound ones, near 200 K. The 55 free-energy barriers to desorption from metals were 22% off, mostly too high, which passes, but is no better than guessing one value for all (rev-vdW-DF2 was 30% off, mostly too low, and misses). Without Au and Ag r²SCAN+rVV10's error is 32%, which would miss. The 31 on bare oxides and graphite were 18% off, which passes (rev-vdW-DF2 was 29% off, and misses). The 20 prefactors of desorption were 1.5 decades off, mostly too high, which only just passes, but is no better than guessing one value for all. The 16 free-energy barriers to a first reaction on metals were 26% off, mostly too low, which misses (rev-vdW-DF2 was 26% off, mostly too low, and misses). The 14 free-energy barriers to a layer's decomposition on metals were 51% off, mostly too high, which misses, and is no better than guessing one value for all (rev-vdW-DF2 was 50% off, and misses). The worst was four times too high, in a perfect layer that left its fragments no free site, and 3 more layers gave no value. The 10 chances that a precursor reacts at a collision were 4.2 decades off, too high in 8, which misses, and is no better than guessing one value for all (rev-vdW-DF2 was 4.0 decades off, too high in 8, and misses). About half of those references are our estimates from the dose that saturates a face, whereas the calculation is for its best site. The 12 chances that H₂ or CH₄ reacts at a collision with a metal were 1.6 decades off, too high in 12, which passes (rev-vdW-DF2 was 1.0 decades off, too high in 10, and passes). The 43 full layers' densities were 27% off, which misses. On metals the outcome was right for 42 of 43 molecules that react on heating, and 18 of 27 that leave whole, which misses. Another 5 of its slowest cases hadn't ended. No rate was checked for a precursor of Mo, Ru or Hf, on a native oxide, or for any precursor on a layer. These are calculated steps on ideal slabs, and no forecast of whether or where a film grows, even where the methods agree. A rule that we built on such steps called 22 of 50 published cases of selective deposition rightly (44%), where always saying “no selectivity” gets 25."], "members": [{"member": "Ru(EtCp)₂ [bis(ethylcyclopentadienyl)ruthenium]", "note": "Its binding on Ru(0001) has these doubts. The bound molecule comes within 2.3 Å of its periodic image, so its energy includes that contact. The bound molecule has a bond far longer than in the gas (Ru–C, by 114%), so it's only loosely called whole. Its binding, and the barriers that count from it, are those of a molecule that has already opened or partly come apart. Its binding on H-terminated SiC has these doubts. The bound molecule comes within 2.7 Å of its periodic image, so its energy includes that contact.", "r²SCAN+rVV10": -2.54, "rev-vdW-DF2": -2.08, "optB88-vdW": -1.74}, {"member": "Ru(PhEt)(Et-chd) [(1-ethyl-1,4-cyclohexadiene)(ethylbenzene)ruthenium]", "note": "Its binding on Ru(0001) has these doubts. The bound molecule comes within 2.3 Å of its periodic image, so its energy includes that contact. The bound molecule has a bond far longer than in the gas (Ru–C, by 91%), so it's only loosely called whole. Its binding, and the barriers that count from it, are those of a molecule that has already opened or partly come apart. Its binding on H-terminated SiC has these doubts. The bound molecule comes within 2.8 Å of its periodic image, so its energy includes that contact. ", "r²SCAN+rVV10": -2.68, "rev-vdW-DF2": -2.1, "optB88-vdW": -1.78}, {"member": "Ru(dmbd)(CO)₃ [tricarbonyl(2,3-dimethylbutadiene)ruthenium]", "note": "Its binding on H-terminated SiC has these doubts. D3's coefficients for Ru switch near these structures, by a step of about 0.09 eV for each such atom, so HSE06-D3(BJ)'s values are less sure.", "r²SCAN+rVV10": -3.7, "rev-vdW-DF2": -3.08, "optB88-vdW": -2.61}, {"member": "Ru(tmm)(CO)₃ [tricarbonyl(trimethylenemethane)ruthenium]", "note": "Its binding on Ru(0001) has these doubts. The bound molecule has a bond far longer than in the gas (Ru–C, by 61%), so it's only loosely called whole. Its binding, and the barriers that count from it, are those of a molecule that has already opened or partly come apart.", "r²SCAN+rVV10": -3.83, "rev-vdW-DF2": -3.22, "optB88-vdW": -2.74}, {"member": "RuO₄ [ruthenium tetroxide]", "note": "Its binding on Ru(0001) has these doubts. The search for poses also met a reacted state (RuO₄ → RuO₂* + O* + O*) at about -6.7 eV in r²SCAN+rVV10, below the bound molecule and every product on the surface that is given. No path to it is given, so the molecule may be held more firmly than these values and rates suggest. One of its paths starts from a minimum at about -5.3 eV in r²SCAN+rVV10, which lies below the bound molecule but wasn't counted as whole. A molecule that settles there is held more firmly, and may face higher barriers, than is given.", "r²SCAN+rVV10": -4.48, "rev-vdW-DF2": -3.85, "optB88-vdW": -3.82}]}]}